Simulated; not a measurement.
{"formula": "VSe2", "space_group": "P-3m1", "property": "the elastic constants, and the bulk, shear and Young's moduli, in a hybrid", "method": {"name": "small strains in a hybrid, starting from the crystal as relaxed in HSEsol", "program": "dft", "run_in": "HSEsol", "as_run": ["There are no reliable elastic constants in HSEsol. The different strains' stresses disagree too much to give reliable elastic constants."], "in_general": "The crystal is strained slightly along each independent direction, in the hybrid that relaxed it and its own magnetic order. Each cell's atoms are relaxed on a coarse k-mesh, and r²SCAN's change of stress on a fine one corrects for that, except in a magnetic or correlated insulator, or where a strain nearly closes r²SCAN's gap. The moduli are Hill's means at 0 K. The DFT code relaxes the crystal and each strained cell's atoms, and gives the stresses. Our own scripts combine them and fit the constants.", "caveats": ["Those differ slightly, which adds to the error of any difference between the runs, and can by itself fail a check."]}, "caution": "Some of these results are doubtful; see the notes after them.", "structure": {"cell": {"a": 3.385, "c": 6.239}, "sites": [["V", "1a", 0, 0, 0], ["Se", "2d", "1/3", "2/3", 0.2446]], "relaxed_in": "HSEsol", "starting_structure": "a calculated one from the Materials Project"}, "values": {"bulk_modulus_in_GPa": null, "shear_modulus_in_GPa": null, "Young's_modulus_in_GPa": null}, "notes_on_the_results": {"notes": ["There are no reliable elastic constants in HSEsol. The different strains' stresses disagree too much to give reliable elastic constants.", "A linear fit to the stresses all the same gives, in GPa, C₁₁ = 64.9, C₁₂ = 79.8, C₁₃ = 6.1, C₃₃ = 22.1, C₄₄ = 8.7, C₁₄ = 10.7 (atoms relaxed under strains of about 2%, x along a and y in the plane of a and b, averaged over magnetic domains). By those the crystal would be mechanically unstable. These numbers may be far off, and don't count as results."]}, "run_times": {"this_calculation": ["r²SCAN relaxation in a fixed cell for the elastic constants, 9 runs (6 atoms, 2,400 k-points, spin-polarised): from 1.8 min (4 steps) to 12 min (5 steps) on 16 vCPUs, summing to 43 min.", "HSEsol relaxation in a fixed cell for the elastic constants, 9 runs (6 atoms, 96 k-points, spin-polarised): from 20 min (6 steps) to 3.6 h (3 steps) on 16 vCPUs, summing to 15 h.", "r²SCAN single point for the elastic constants, 17 runs (6 atoms, spin-polarised): from 7 s to 15 s (both of those: 128 k-points) on 4 vCPUs (AMD EPYC), summing to 3.1 min.", "r²SCAN single point for the elastic constants, 9 runs (6 atoms, 2,400 k-points, spin-polarised): 38 s to 3.8 min each on 16 vCPUs, summing to 18 min.", "HSEsol single point for the elastic constants, 8 runs (6 atoms, 128 k-points, spin-polarised): 2.0 to 7.5 min each on 16 vCPUs, summing to 43 min.", "Together these used 276 vCPU-hours."]}}